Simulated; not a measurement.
{"formula": "Sr2ScGaS5", "space_group": "Cmc2_1", "property": "elastic stiffness", "method": {"name": "r²SCAN, from the stresses under strains of about 1% with the atoms relaxed, at 0 K", "program": "dft", "known_error": "In our tests of r²SCAN on semiconductors and insulators without moments, the bulk modulus was typically 6% from the measured one (167 crystals), and the shear modulus 4%, mostly too high (57)."}, "notes": ["The constants are the independent ones, in Voigt's notation, with x along a and y in the plane of a and b.", "The first three moduli are a polycrystal's, as Hill's means of Reuss's and Voigt's bounds, and they give the sound speeds and the Debye temperature. The hydrostatic bulk modulus is a single crystal's, in the limit of zero pressure. The minimum conductivity is Cahill's estimate of what vibrations alone would carry in the same solid fully disordered, at high temperature, and isn't the crystal's.", "An elastically stable crystal can still have unstable vibrations.", "The remaining notes are on the crystal's structure and ground state.", "The gap in r²SCAN is typically 20 to 30% too narrow, by our tests."], "values": {"bulk_modulus_GPa": 51.7, "shear_modulus_GPa": 29.8, "young_modulus_GPa": 75.0, "poisson_ratio": 0.26, "elastically_stable": true, "elastic_constants_GPa": {"C11": 124, "C12": 28.1, "C13": 31.0, "C22": 73.0, "C23": 41.1, "C33": 74.3, "C44": 26.0, "C55": 40.6, "C66": 34.6}, "density_g_per_cm3": 3.62, "hydrostatic_bulk_modulus_GPa": 51.0, "bulk_modulus_bounds_GPa": [51.0, 52.4], "shear_modulus_bounds_GPa": [28.0, 31.6], "universal_anisotropy_index": 0.68, "bulk_over_shear_modulus": 1.73, "young_moduli_along_x_y_z_GPa": [109, 49.2, 49.1], "linear_compressibilities_along_x_y_z_per_TPa": [4.47, 7.92, 7.22], "longitudinal_sound_speed_km_per_s": 5.02, "transverse_sound_speed_km_per_s": 2.87, "mean_sound_speed_km_per_s": 3.19, "debye_temperature_K": 334, "minimum_lattice_thermal_conductivity_W_per_m_K": 0.74}, "structure": {"cell": {"a": 3.861, "b": 17.436, "c": 12.265}, "sites": [["Sr", "4a", 0, 0.1177, 0], ["Sr", "4a", 0, 0.1299, 0.3634], ["Sc", "4a", 0, 0.2101, 0.6566], ["Ga", "4a", 0, 0.4404, 0.2476], ["S", "4a", 0, 0.0502, 0.6421], ["S", "4a", 0, 0.2919, 0.0191], ["S", "4a", 0, 0.3131, 0.3046], ["S", "4a", 0, 0.3509, 0.678], ["S", "4a", 0, 0.4989, 0.9062]], "relaxed_in": "r²SCAN", "starting_structure": "a calculated one from the Alexandria database"}, "ground_state": {"method": "r²SCAN", "program": "dft", "energy_above_hull_meV_per_atom": 13, "magnetic_order": "none"}, "run_times": {"this_property": ["r²SCAN relaxation in a fixed cell for the elastic constants, 7 runs (18 atoms, 81 k-points): from 28 s (4 steps) to 68 s (7 steps) on 16 vCPUs, summing to 5.8 min."]}}